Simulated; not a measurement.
{"formula": "V4SnGeN2", "space_group": "P-6m2", "property": "Bader charges", "method": {"name": "r²SCAN, with Bader's analysis of the density", "program": "our DFT code", "known_error": "In our tests on over 100 crystals, our DFT code's and VASP's mean charges of an element differed by 0.01 e in the median, and by about 0.3 e at most, in perchlorates, where our DFT code's match a calculation with all the electrons."}, "notes": ["Sites are numbered by element in the order of the structure's list, and are given only where an element's atoms differ by 0.05 e or more.", "A Bader charge is not an oxidation state: in a salt it's usually smaller, and in an alloy it also counts how the atoms share the space.", "Our own script averages the atoms' charges, and gives any maximum of the density on a bond between two like atoms of a non-metal or metalloid to those atoms.", "Electrons between the atoms, as in an electride, count as an atom's unless the density has a maximum there.", "The values leave out spin–orbit coupling.", "The remaining notes are on the crystal's structure and ground state.", "r²SCAN can give a metal moments that are too large, or that the real one lacks, and can choose the wrong order."], "structure": {"cell": {"a": 3.071, "c": 12.547}, "sites": [["V", "2g", 0, 0, 0.3404], ["V", "2h", "1/3", "2/3", 0.1803], ["Sn", "1a", 0, 0, 0], ["Ge", "1d", "1/3", "2/3", 0.5], ["N", "2i", "2/3", "1/3", 0.2595]], "relaxed_in": "r²SCAN", "starting_structure": "a calculated one from the Open Quantum Materials Database"}, "values": {"mean_charges_e": {"V": 1.25, "Sn": -0.66, "Ge": -0.82, "N": -1.77}, "charges_of_unlike_sites_e": {"V1": 1.28, "V2": 1.22}, "mean_basin_volumes_Å3": {"V": 9.7, "Sn": 23.0, "Ge": 19.9, "N": 10.5}}, "ground_state": {"method": "r²SCAN", "program": "our DFT code", "energy_above_hull_meV_per_atom": 105, "magnetic_order": "ferrimagnetic"}, "run_times": {"this_property": ["Our DFT code, r²SCAN single point with Bader charges (8 atoms, 1,024 k-points, spin-polarised): 2.9 min on 4 vCPUs (Intel Xeon)."]}}